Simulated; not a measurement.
{"series": "on several surfaces: first BCl₃ binds at X–H and loses Cl as HCl; and in this step the grafted group loses Cl as HCl to another X–H", "what_changes": "the surface", "about": "These values are gathered from the members' own records, and the series may have further members that aren't given here. A pair of members is compared in the methods that have both. The methods disagree on it if two put it in opposite orders, each by more than any stated margin, and it's otherwise too close to tell if one is within that margin. Signs are counted likewise. A percentage is null where the mean size is within the margin. Agreement between methods doesn't show that they're right.", "quantities": [{"quantity": "the barrier from the lowest earlier minimum on the surface to the saddle, in eV", "methods_and_checks": [{"for": ["amorphous InGaZnO₄ with 6.9 OH per nm²", "hydroxylated α-Al₂O₃(0001), with 15.3 bridging OH per nm²"], "about": "Plane-wave PAW DFT on slabs in the DFT code, with no zero-point terms. A learned potential proposed the structures, r²SCAN+rVV10 converged them, and any other method is a single point on those. This sort of step missed our check against measurements. Against 4 measured apparent activation energies, of silanes with silica's OH and of water with Al–CH₃, with zero-point terms added, r²SCAN+rVV10 was off by 0.27 eV on average (31% of their mean size), and too low in 2. On the same structures the error was 0.26 eV (30%) in HSE06-D3(BJ), 0.28 eV (33%) in rev-vdW-DF2, 0.48 eV (56%) in RPBE. Of 5 differences over 0.3 eV between those cases, r²SCAN+rVV10 had the right sign in 3, and was off by 0.45 eV (55%) on average. One reference was measured in supercritical CO₂, and one is our slope through two measured rates. No barrier of a metal precursor, or on a nitride, was checked. As a rough test of energies, one molecule's ligand exchanges in r²SCAN+rVV10 released this share of a whole cycle's measured heat, which includes the film's condensation: 72% for Al₂O₃. RPBE has no dispersion term, so can put a state that dispersion binds, as it does a large adsorbed molecule, far too high. The methods' agreement is therefore also counted without it."}, {"for": ["amorphous SiO₂ with 4.1 OH per nm²", "α-cristobalite SiO₂(101) with 4.9 single silanols per nm²"], "about": "Plane-wave PAW DFT on slabs in the DFT code, with no zero-point terms. A learned potential proposed the structures, r²SCAN+rVV10 converged them, and any other method is a single point on those. This sort of step missed our check against measurements. Against 4 measured apparent activation energies, of silanes with silica's OH and of water with Al–CH₃, with zero-point terms added, r²SCAN+rVV10 was off by 0.27 eV on average (31% of their mean size), and too low in 2. On the same structures the error was 0.26 eV (30%) in HSE06-D3(BJ), 0.28 eV (33%) in rev-vdW-DF2, 0.48 eV (56%) in RPBE. Of 5 differences over 0.3 eV between those cases, r²SCAN+rVV10 had the right sign in 3, and was off by 0.45 eV (55%) on average. One reference was measured in supercritical CO₂, and one is our slope through two measured rates. No barrier of a metal precursor, or on a nitride, was checked. As a rough test of energies, one molecule's ligand exchanges in r²SCAN+rVV10 released this share of a whole cycle's measured heat, which includes the film's condensation: 72% for Al₂O₃. RPBE has no dispersion term, so can put a state that dispersion binds, as it does a large adsorbed molecule, far too high. The methods' agreement is therefore also counted without it. A value “on a cluster” is a hybrid's on the slab, corrected to the named method on a cluster that is cut from it, and so isn't independent of that hybrid's."}], "members": [{"member": "amorphous InGaZnO₄ with 6.9 OH per nm²", "note": "The path rises with no saddle."}, {"member": "amorphous SiO₂ with 4.1 OH per nm²", "note": "Its first exchange was kept to paired silanols, and so may be at another site than that exchange's own record has. It lies at whichever site of one amorphous patch its own search chose, so a difference from another member can be that of their sites.", "r²SCAN+rVV10": 0.56, "CCSD(T) on a cluster": 0.67, "HSE06-D3(BJ)": 0.6, "rev-vdW-DF2": 0.51, "RPBE": 0.57, "ωB97M-V": 0.64}, {"member": "hydroxylated α-Al₂O₃(0001), with 15.3 bridging OH per nm²", "r²SCAN+rVV10": 0.47, "HSE06-D3(BJ)": 0.45, "rev-vdW-DF2": 0.43, "RPBE": 0.57, "ωB97M-V": 0.51}, {"member": "α-cristobalite SiO₂(101) with 4.9 single silanols per nm²", "r²SCAN+rVV10": 0.79, "CCSD(T) on a cluster": 0.92, "HSE06-D3(BJ)": 0.85, "rev-vdW-DF2": 0.74, "RPBE": 1.11, "ωB97M-V": 0.88}], "agreement": {"margin": 0.03, "all methods but CCSD(T) on a cluster and RPBE": {"on_each_member's_sign": {"agree": 3, "disagree": 0}, "on_each_pair's_order": {"agree": 3, "disagree": 0}}, "all methods": {"on_each_member's_sign": {"agree": 3, "disagree": 0}, "on_each_pair's_order": {"agree": 2, "disagree": 0, "too_close_to_tell": 1}}, "HSE06-D3(BJ) against r²SCAN+rVV10": {"on_each_member's_sign": {"agree": 3, "disagree": 0}, "on_each_pair's_order": {"agree": 3, "disagree": 0}, "mean_difference": 0.0267, "mean_absolute_difference_as_percent_of_the_mean_size": 6.6, "mean_absolute_difference_in_changes_between_members_as_percent_of_their_mean_size": 25.0}, "rev-vdW-DF2 against r²SCAN+rVV10": {"on_each_member's_sign": {"agree": 3, "disagree": 0}, "on_each_pair's_order": {"agree": 3, "disagree": 0}, "mean_difference": -0.0467, "mean_absolute_difference_as_percent_of_the_mean_size": 7.7, "mean_absolute_difference_in_changes_between_members_as_percent_of_their_mean_size": 3.1}, "ωB97M-V against r²SCAN+rVV10": {"on_each_member's_sign": {"agree": 3, "disagree": 0}, "on_each_pair's_order": {"agree": 3, "disagree": 0}, "mean_difference": 0.07, "mean_absolute_difference_as_percent_of_the_mean_size": 11.5, "mean_absolute_difference_in_changes_between_members_as_percent_of_their_mean_size": 15.6}, "RPBE against r²SCAN+rVV10": {"on_each_member's_sign": {"agree": 3, "disagree": 0}, "on_each_pair's_order": {"agree": 2, "disagree": 0, "too_close_to_tell": 1}, "mean_difference": 0.143, "mean_absolute_difference_as_percent_of_the_mean_size": 23.6, "mean_absolute_difference_in_changes_between_members_as_percent_of_their_mean_size": 96.9}, "CCSD(T) on a cluster against r²SCAN+rVV10": {"on_each_member's_sign": {"agree": 2, "disagree": 0}, "on_each_pair's_order": {"agree": 1, "disagree": 0}, "mean_difference": 0.12, "mean_absolute_difference_as_percent_of_the_mean_size": 17.8, "mean_absolute_difference_in_changes_between_members_as_percent_of_their_mean_size": 8.7}}}, {"quantity": "the largest rise on the whole way from the reactants to the products, any desorption included, in eV", "methods_and_checks": [{"for": ["amorphous InGaZnO₄ with 6.9 OH per nm²", "hydroxylated α-Al₂O₃(0001), with 15.3 bridging OH per nm²"], "about": "Plane-wave PAW DFT on slabs in the DFT code, with no zero-point terms. A learned potential proposed the structures, r²SCAN+rVV10 converged them, and any other method is a single point on those. This sort of step missed our check against measurements. Against 4 measured apparent activation energies, of silanes with silica's OH and of water with Al–CH₃, with zero-point terms added, r²SCAN+rVV10 was off by 0.27 eV on average (31% of their mean size), and too low in 2. On the same structures the error was 0.26 eV (30%) in HSE06-D3(BJ), 0.28 eV (33%) in rev-vdW-DF2, 0.48 eV (56%) in RPBE. Of 5 differences over 0.3 eV between those cases, r²SCAN+rVV10 had the right sign in 3, and was off by 0.45 eV (55%) on average. One reference was measured in supercritical CO₂, and one is our slope through two measured rates. No barrier of a metal precursor, or on a nitride, was checked. As a rough test of energies, one molecule's ligand exchanges in r²SCAN+rVV10 released this share of a whole cycle's measured heat, which includes the film's condensation: 72% for Al₂O₃. RPBE has no dispersion term, so can put a state that dispersion binds, as it does a large adsorbed molecule, far too high. The methods' agreement is therefore also counted without it."}, {"for": ["amorphous SiO₂ with 4.1 OH per nm²", "α-cristobalite SiO₂(101) with 4.9 single silanols per nm²"], "about": "Plane-wave PAW DFT on slabs in the DFT code, with no zero-point terms. A learned potential proposed the structures, r²SCAN+rVV10 converged them, and any other method is a single point on those. This sort of step missed our check against measurements. Against 4 measured apparent activation energies, of silanes with silica's OH and of water with Al–CH₃, with zero-point terms added, r²SCAN+rVV10 was off by 0.27 eV on average (31% of their mean size), and too low in 2. On the same structures the error was 0.26 eV (30%) in HSE06-D3(BJ), 0.28 eV (33%) in rev-vdW-DF2, 0.48 eV (56%) in RPBE. Of 5 differences over 0.3 eV between those cases, r²SCAN+rVV10 had the right sign in 3, and was off by 0.45 eV (55%) on average. One reference was measured in supercritical CO₂, and one is our slope through two measured rates. No barrier of a metal precursor, or on a nitride, was checked. As a rough test of energies, one molecule's ligand exchanges in r²SCAN+rVV10 released this share of a whole cycle's measured heat, which includes the film's condensation: 72% for Al₂O₃. RPBE has no dispersion term, so can put a state that dispersion binds, as it does a large adsorbed molecule, far too high. The methods' agreement is therefore also counted without it. A value “on a cluster” is a hybrid's on the slab, corrected to the named method on a cluster that is cut from it, and so isn't independent of that hybrid's."}], "members": [{"member": "amorphous InGaZnO₄ with 6.9 OH per nm²", "note": "No saddle was found. Its own record lists a doubt. Its path starts with a bond already parted, so its barrier may be only a later part's. It lies at whichever site of one amorphous patch its own search chose, so a difference from another member can be that of their sites.", "r²SCAN+rVV10": 1.51, "HSE06-D3(BJ)": 1.53, "rev-vdW-DF2": 1.26, "RPBE": 0.8, "ωB97M-V": 1.44}, {"member": "amorphous SiO₂ with 4.1 OH per nm²", "note": "Its first exchange was kept to paired silanols, and so may be at another site than that exchange's own record has. It lies at whichever site of one amorphous patch its own search chose, so a difference from another member can be that of their sites.", "r²SCAN+rVV10": 0.56, "CCSD(T) on a cluster": 0.67, "HSE06-D3(BJ)": 0.6, "rev-vdW-DF2": 0.51, "RPBE": 0.57, "ωB97M-V": 0.64}, {"member": "hydroxylated α-Al₂O₃(0001), with 15.3 bridging OH per nm²", "r²SCAN+rVV10": 0.63, "HSE06-D3(BJ)": 0.63, "rev-vdW-DF2": 0.59, "RPBE": 0.57, "ωB97M-V": 0.52}, {"member": "α-cristobalite SiO₂(101) with 4.9 single silanols per nm²", "r²SCAN+rVV10": 0.79, "CCSD(T) on a cluster": 0.92, "HSE06-D3(BJ)": 0.85, "rev-vdW-DF2": 0.74, "RPBE": 1.11, "ωB97M-V": 0.88}], "agreement": {"margin": 0.03, "all methods but RPBE and CCSD(T) on a cluster": {"on_each_member's_sign": {"agree": 4, "disagree": 0}, "on_each_pair's_order": {"agree": 5, "disagree": 1}}, "all methods": {"on_each_member's_sign": {"agree": 4, "disagree": 0}, "on_each_pair's_order": {"agree": 4, "disagree": 2}}, "HSE06-D3(BJ) against r²SCAN+rVV10": {"on_each_member's_sign": {"agree": 4, "disagree": 0}, "on_each_pair's_order": {"agree": 5, "disagree": 0, "too_close_to_tell": 1}, "mean_difference": 0.03, "mean_absolute_difference_as_percent_of_the_mean_size": 3.4, "mean_absolute_difference_in_changes_between_members_as_percent_of_their_mean_size": 6.6}, "rev-vdW-DF2 against r²SCAN+rVV10": {"on_each_member's_sign": {"agree": 4, "disagree": 0}, "on_each_pair's_order": {"agree": 6, "disagree": 0}, "mean_difference": -0.0975, "mean_absolute_difference_as_percent_of_the_mean_size": 11.2, "mean_absolute_difference_in_changes_between_members_as_percent_of_their_mean_size": 20.9}, "ωB97M-V against r²SCAN+rVV10": {"on_each_member's_sign": {"agree": 4, "disagree": 0}, "on_each_pair's_order": {"agree": 5, "disagree": 1}, "mean_difference": -0.0025, "mean_absolute_difference_as_percent_of_the_mean_size": 10.0, "mean_absolute_difference_in_changes_between_members_as_percent_of_their_mean_size": 24.9}, "RPBE against r²SCAN+rVV10": {"on_each_member's_sign": {"agree": 4, "disagree": 0}, "on_each_pair's_order": {"agree": 4, "disagree": 1, "too_close_to_tell": 1}, "mean_difference": -0.11, "mean_absolute_difference_as_percent_of_the_mean_size": 31.5, "mean_absolute_difference_in_changes_between_members_as_percent_of_their_mean_size": 105.0}, "CCSD(T) on a cluster against r²SCAN+rVV10": {"on_each_member's_sign": {"agree": 2, "disagree": 0}, "on_each_pair's_order": {"agree": 1, "disagree": 0}, "mean_difference": 0.12, "mean_absolute_difference_as_percent_of_the_mean_size": 17.8, "mean_absolute_difference_in_changes_between_members_as_percent_of_their_mean_size": 8.7}}}, {"quantity": "the reaction energy, in eV"}]}